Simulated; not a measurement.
{"formula": "CrNi9Si2", "space_group": "P4/mmm", "property": "electric field gradients and quadrupole couplings", "method": {"name": "r²SCAN", "program": "our DFT code", "known_error": "In our tests on 74 crystals, none a known magnet or with a U, 83 quadrupole couplings lay typically 10% from the measured ones, but small ones can be far off, and in four salts with nearly degenerate d orbitals Fe's Mössbauer splittings were mostly 1.6 to 3 times too large."}, "notes": ["The gradients are for atoms at rest. Vzz is the tensor's principal value of largest size. A coupling is the size of eQVzz/h, for the isotope's tabulated quadrupole moment Q (Stone, IAEA, INDC(NDS)-0833, 2021). A site's number counts its element's sites in the structure's order.", "The gradient at Ni1, Ni2, Ni3 and Ni4 is less sure than the known error says. In our repeats of gradients over 0.3 × 10²¹ V/m² that passed our other checks, our DFT code's and VASP's sizes differed by over a quarter at 17 of 48 sites of Ni and 12 of 44 of Ir, against 4% of all others.", "The gradients are those of the magnetic state, whose order, uneven filling of the orbitals or slight distortion can give a site a gradient or an asymmetry that the structure's symmetry forbids. Where it makes a site's atoms differ, the largest is given. An NQR line leaves out the hyperfine field of that order, which would split it.", "The remaining notes are on the crystal's structure and ground state.", "r²SCAN puts the magnetic metals Cr, Fe and Co too low in energy beside many of their compounds, so one that has been made can seem unstable, most of all where that element is among its competing phases.", "r²SCAN can give a metal moments that are too large, or that the real one lacks, and can choose the wrong order."], "caution": "Some of these results are doubtful; see the notes after them.", "structure": {"cell": {"a": 3.487, "c": 10.431}, "sites": [["Cr", "1a", 0, 0, 0], ["Ni", "1c", 0.5, 0.5, 0], ["Ni", "2e", 0, 0.5, 0.5], ["Ni", "2h", 0.5, 0.5, 0.3357], ["Ni", "4i", 0, 0.5, 0.1705], ["Si", "2g", 0, 0, 0.3349]], "relaxed_in": "r²SCAN", "starting_structure": "a calculated one, made by putting other elements into a structure from the Materials Project or the Crystallography Open Database and relaxing it with the learned potential PET-OMat"}, "values": {"sites": {"Cr": {"Vzz_1e21_V_per_m2": 2.08, "asymmetry": 0.0, "Vzz_axis": "along c", "isotope": "53Cr", "quadrupole_coupling_size_MHz": 7.55, "highest_NQR_line_MHz": 3.77}, "Ni1": {"Vzz_1e21_V_per_m2": -2.49, "asymmetry": 0.0, "isotope": "61Ni", "quadrupole_coupling_size_MHz": 9.77, "highest_NQR_line_MHz": 4.88}, "Ni2": {"Vzz_1e21_V_per_m2": -5.3, "asymmetry": 0.03, "isotope": "61Ni", "quadrupole_coupling_size_MHz": 20.7, "highest_NQR_line_MHz": 10.4}, "Ni3": {"Vzz_1e21_V_per_m2": -4.78, "asymmetry": 0.0, "isotope": "61Ni", "quadrupole_coupling_size_MHz": 18.7, "highest_NQR_line_MHz": 9.37}, "Ni4": {"Vzz_1e21_V_per_m2": -3.48, "asymmetry": 0.41, "isotope": "61Ni", "quadrupole_coupling_size_MHz": 13.6, "highest_NQR_line_MHz": 7.0}, "Si": {"Vzz_1e21_V_per_m2": -0.02}}}, "ground_state": {"method": "r²SCAN", "program": "our DFT code", "energy_above_hull_meV_per_atom": 21, "magnetic_order": "ferromagnetic", "kind_of_order_is_decided_in_this_method": false}, "notes_on_the_results": {"notes": ["By Löwdin's projections, Cr's d orbitals hold 5.11 electrons, and dxy + dx²−y² − (dxz + dyz)/2 − dz² is +0.13, with z along the axis of Vzz. These counts move charge from anions to cations, so they compare only between sites with like neighbours, and to about 0.03 electron. A positive imbalance makes Vzz more positive, but uneven p orbitals, which aren't counted, often outweigh it.", "At Ni1, Ni2, Ni3, Ni4 and Si, a coarser mesh of k-points may change the gradient by up to a quarter, or by 0.04 × 10²¹ V/m² where it is small.", "At Si the asymmetry comes out as 0.00. Only Vzz is given as a value, and it shows only that the gradient is near zero, since in a metal so small a one may be mostly the k-mesh's noise.", "The remaining notes are on the crystal's structure and ground state.", "The magnetic order is undecided, since the lowest states are too close to rank with confidence."]}, "run_times": {"this_property": ["Our DFT code, r²SCAN single point with electric field gradients, 2 runs (12 atoms, spin-polarised): 64 s (726 k-points) and 1.7 min (1,452 k-points) on 16 vCPUs (AMD EPYC).", "Our DFT code, r²SCAN single point (12 atoms, 784 k-points, spin-polarised): 71 s on 16 vCPUs (AMD EPYC).", "Together these used 63 vCPU-minutes."]}}